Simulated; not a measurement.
{"material": "Lu₃Si₅ on GaN(000-1)", "family": "contacts to nitride semiconductors", "design": {"semiconductor": "GaN", "face": "(000-1)", "contact": "Lu3Si5"}, "name": "Lu₃Si₅ on GaN(000-1)", "semiconductor": "GaN", "semiconductor_face": "(000-1)", "contact": "Lu3Si5", "contact_structure": "AlB₂ type with ordered vacancies", "contact_space_group": "P-62m", "spin": "none, so any magnetic order is left out", "terminating_element": null, "segregated_element": null, "method": "Periodic cells of alternating semiconductor and contact, each with two interfaces and its own orientation of the contact, which takes the strain. The learned potential PET-MAD chose each cell's endings and arrangement. Our DFT code then relaxed all but the semiconductor's middle in r²SCAN (PAW, 480 eV). That build's own runs of the bulk crystals set its energies and levels against tables of the crystals' lattices, energies of formation and HSE06 band edges. A barrier joins r²SCAN's Fermi level to the bulk's HSE06 band edges through the electrostatic potential in that middle, with spin–orbit coupling in the valence edge. It is the named face's, and the interface energy is the mean of that face's and the opposite one's. The interface energy is against the bulk semiconductor and the strained contact, whose strain energy is the learned potential's, at the chemical potentials given, which are in the middle of any range that is left free, and against the pure element for any added atoms. That with no reservoir has each cell at the potentials that favour it least, of those that the two crystals allow. A relaxation has settled once its forces are under 0.12 eV/Å and the next step promises under 0.03 eV, or once they are under 0.35 eV/Å and two steps have gained under 0.03 eV.", "check_against_measurements": {"summary": "This method failed its comparison with measurements on such contacts. Against published electron barriers of 13 contacts on GaN and AlN, it was 1.16 eV off (root mean square), though studies of n-type and p-type layers differ by more than that among themselves. Within one study, the difference between two contacts was 1.00 eV off, which is worse than the 0.42 eV of predicting none. AlGaN₂, BN, most compounds and interface energies are unchecked. That comparison came before the search was made to favour stoichiometric faces, and a rerun of most of its cases was still worse than predicting none. The calculated gaps of GaN and AlN are 3.15 and 5.61 eV, against a measured 3.43 (Liu et al., MRS Proceedings) and 6.02 (Physical Review B 82, 075208, 2010). So these values are this method's, and aren't known to be a real contact's.", "properties": {}}, "notes": ["with one cell, the barrier is that of the arrangement found, and another search could give a different one", "on this polar face the barrier is rough, as the potential's slope in the semiconductor's middle is followed in a straight line to the face", "the 4f electrons of Lu are held in the core, as for a trivalent atom", "every interface is clean and at 0 K; the search lets the outer 3 to 4 Å of each crystal mix, which for a reactive metal can take up most or all of the contact, as that may be only 11 Å thick", "the search is short and can miss the lowest arrangement, and the barriers have no image lowering or band bending", "the k-mesh is shifted to leave out the zone's centre, so states at a band's very edge aren't sampled; a negative barrier means that the Fermi level lies in the band, and its size is rough", "VASP supplied the band edges' small steps from the k-mesh to the true extrema, and the spin–orbit shift", "in choosing the cells, any more or less N than a stoichiometric face has was priced at whichever end of the semiconductor's range of chemical potentials favours it least", "the search could add or remove outer atoms, so the element that meets the contact needn't be the one that usually ends this face"], "caution": "Some of these results are doubtful; see the notes after them.", "electron_barrier_eV": -0.19, "hole_barrier_eV": 3.35, "hse06_band_gap_eV": 3.15, "interface_energy_J_per_m2": 0.21, "interface_energy_with_no_reservoir_J_per_m2": 1.09, "values_are": "means over the cells", "cells_without_a_result": 0, "barrier_standard_error_eV": 0.27, "barrier_standard_error_is": "from the 0.27 eV by which such a contact's cells usually scatter", "chemical_potentials_against_the_elements_eV": {"Ga": -0.65, "N": -0.65, "Lu": -0.85, "Si": -0.51}, "cells": [{"contact_face": "(0001)", "contact_strains_percent": [-1.1, -1.1], "area_angstrom2": 35.2, "formula": "Ga32Lu12N34Si15", "electron_barrier_eV": -0.19, "hole_barrier_eV": 3.35, "interface_energy_J_per_m2": 0.21, "rough_electron_barrier_at_the_opposite_face_eV": 0.74, "k_mesh": [6, 6, 1], "largest_force_eV_per_angstrom": 0.081, "relaxation_settled": true, "thickest_mixed_layer_angstrom": 0.0, "contact_atoms": 27, "contact_atoms_over_3.6_angstrom_from_the_semiconductors": 19, "structure_from_the_learned_potential": {"lattice_angstrom": [[6.377, 0.0, 0.0], [3.188, 5.523, 0.0], [-1.423, 0.148, 35.783]], "species": ["Si", "Si", "Si", "Si", "Si", "Lu", "Lu", "Lu", "N", "N", "N", "Ga", "Ga", "Ga", "Ga", "N", "N", "N", "Ga", "Ga", "Ga", "Ga", "N", "N", "N", "N", "Ga", "Ga", "Ga", "Ga", "N", "N", "N", "N", "Ga", "Ga", "Ga", "Ga", "N", "N", "N", "N", "Ga", "Ga", "Ga", "Ga", "N", "N", "N", "N", "Ga", "Ga", "Ga", "Ga", "N", "N", "N", "N", "Ga", "Ga", "Ga", "Ga", "N", "N", "N", "N", "Ga", "Ga", "Ga", "Ga", "N", "N", "N", "N", "Lu", "Lu", "Lu", "Si", "Si", "Si", "Si", "Si", "Lu", "Lu", "Lu", "Si", "Si", "Si", "Si", "Si", "Lu", "Lu", "Lu"], "cartesian_positions_angstrom": [[1.407, 1.668, -13.271], [7.787, 5.39, -13.223], [2.894, 3.525, -13.026], [5.452, 2.119, -12.975], [5.439, 4.946, -12.971], [0.167, 0.023, -10.954], [3.352, 1.495, -11.0], [7.151, 3.533, -10.956], [7.727, 5.525, -9.974], [1.368, 1.554, -10.013], [4.782, 2.653, -7.536], [4.766, 0.746, -8.167], [1.545, 1.039, -8.151], [3.271, 3.67, -8.372], [6.359, 3.69, -7.714], [3.232, 5.491, -7.517], [3.098, 0.039, -7.434], [8.03, 2.85, -7.44], [0.014, -0.01, -5.553], [1.628, 2.78, -5.477], [3.16, 0.036, -5.466], [4.76, 2.722, -5.509], [4.789, 0.897, -4.884], [6.362, 3.683, -4.913], [1.574, 0.942, -4.867], [3.213, 3.688, -4.87], [4.783, 0.92, -2.917], [6.377, 3.682, -2.917], [1.594, 0.92, -2.917], [3.188, 3.682, -2.917], [0.0, 0.0, -2.277], [1.594, 2.761, -2.277], [3.188, 0.0, -2.277], [4.783, 2.761, -2.277], [0.0, 0.0, -0.32], [1.594, 2.761, -0.32], [3.188, 0.0, -0.32], [4.783, 2.761, -0.32], [4.783, 0.92, 0.32], [6.377, 3.682, 0.32], [1.594, 0.92, 0.32], [3.188, 3.682, 0.32], [4.783, 0.92, 2.277], [6.377, 3.682, 2.277], [1.594, 0.92, 2.277], [3.188, 3.682, 2.277], [0.0, 0.0, 2.917], [1.594, 2.761, 2.917], [3.188, 0.0, 2.917], [4.783, 2.761, 2.917], [0.003, 0.004, 4.855], [1.593, 2.766, 4.855], [3.189, 0.003, 4.858], [4.783, 2.762, 4.855], [4.786, 0.921, 5.516], [6.374, 3.682, 5.516], [1.594, 0.927, 5.516], [3.188, 3.684, 5.513], [3.188, 3.686, 7.441], [6.366, 3.688, 7.447], [1.601, 0.932, 7.448], [4.785, 0.913, 7.447], [3.188, 0.003, 8.098], [7.97, 2.78, 8.118], [4.769, 2.756, 8.117], [3.201, 5.519, 8.118], [3.188, 0.004, 10.016], [7.927, 2.819, 10.029], [4.761, 2.699, 10.028], [0.069, 0.021, 10.029], [4.791, 0.885, 10.737], [6.338, 3.695, 10.735], [1.623, 0.955, 10.73], [3.19, 3.687, 10.946], [5.166, 3.887, 12.634], [2.384, 1.853, 12.632], [8.389, 5.279, 12.629], [4.785, 1.839, 14.552], [7.181, 3.213, 14.552], [0.795, 0.439, 14.55], [3.189, -0.008, 14.593], [3.188, 3.669, 14.691], [2.242, 1.825, 16.616], [8.441, 5.418, 16.616], [5.263, 3.778, 16.615], [0.839, 0.384, 18.614], [4.72, 1.834, 18.614], [3.189, 3.67, 18.68], [3.192, -0.006, 18.638], [7.208, 3.275, 18.61], [2.163, 1.836, 20.645], [8.484, 5.484, 20.643], [5.305, 3.709, 20.648]]}, "structure_relaxed_in_r2scan": {"lattice_angstrom": [[6.377, 0.0, 0.0], [3.188, 5.523, 0.0], [-1.413, 0.183, 35.938]], "species": ["Si", "Si", "Si", "Si", "Si", "Lu", "Lu", "Lu", "N", "N", "N", "Ga", "Ga", "Ga", "Ga", "N", "N", "N", "Ga", "Ga", "Ga", "Ga", "N", "N", "N", "N", "Ga", "Ga", "Ga", "Ga", "N", "N", "N", "N", "Ga", "Ga", "Ga", "Ga", "N", "N", "N", "N", "Ga", "Ga", "Ga", "Ga", "N", "N", "N", "N", "Ga", "Ga", "Ga", "Ga", "N", "N", "N", "N", "Ga", "Ga", "Ga", "Ga", "N", "N", "N", "N", "Ga", "Ga", "Ga", "Ga", "N", "N", "N", "N", "Lu", "Lu", "Lu", "Si", "Si", "Si", "Si", "Si", "Lu", "Lu", "Lu", "Si", "Si", "Si", "Si", "Si", "Lu", "Lu", "Lu"], "cartesian_positions_angstrom": [[1.361, 1.619, -13.344], [7.784, 5.388, -13.25], [2.807, 3.494, -13.026], [5.434, 2.141, -13.053], [5.452, 4.935, -12.994], [0.153, 0.033, -10.972], [3.315, 1.442, -11.022], [7.181, 3.55, -10.951], [7.747, 5.539, -9.959], [1.357, 1.555, -10.019], [4.792, 2.646, -7.511], [4.772, 0.745, -8.168], [1.544, 1.047, -8.161], [3.288, 3.682, -8.383], [6.355, 3.698, -7.753], [3.235, 5.504, -7.495], [3.098, 0.042, -7.425], [8.028, 2.863, -7.442], [0.02, -0.009, -5.556], [1.632, 2.789, -5.495], [3.161, 0.033, -5.474], [4.768, 2.717, -5.522], [4.79, 0.894, -4.867], [6.367, 3.683, -4.891], [1.579, 0.949, -4.857], [3.221, 3.687, -4.861], [4.783, 0.92, -2.917], [6.377, 3.682, -2.917], [1.594, 0.92, -2.917], [3.188, 3.682, -2.917], [0.0, 0.0, -2.277], [1.594, 2.761, -2.277], [3.188, 0.0, -2.277], [4.783, 2.761, -2.277], [0.0, 0.0, -0.32], [1.594, 2.761, -0.32], [3.188, 0.0, -0.32], [4.783, 2.761, -0.32], [4.783, 0.92, 0.32], [6.377, 3.682, 0.32], [1.594, 0.92, 0.32], [3.188, 3.682, 0.32], [4.783, 0.92, 2.277], [6.377, 3.682, 2.277], [1.594, 0.92, 2.277], [3.188, 3.682, 2.277], [0.0, 0.0, 2.917], [1.594, 2.761, 2.917], [3.188, 0.0, 2.917], [4.783, 2.761, 2.917], [0.007, 0.0, 4.864], [1.596, 2.763, 4.864], [3.193, -0.0, 4.868], [4.786, 2.757, 4.864], [4.791, 0.917, 5.511], [6.377, 3.679, 5.51], [1.599, 0.925, 5.51], [3.193, 3.681, 5.507], [3.193, 3.677, 7.45], [6.368, 3.679, 7.458], [1.605, 0.926, 7.457], [4.792, 0.904, 7.459], [3.192, -0.004, 8.078], [7.973, 2.775, 8.105], [4.773, 2.746, 8.106], [3.209, 5.511, 8.104], [3.195, -0.004, 10.027], [7.934, 2.808, 10.048], [4.77, 2.691, 10.05], [0.074, 0.007, 10.048], [4.802, 0.863, 10.709], [6.334, 3.693, 10.722], [1.639, 0.951, 10.717], [3.196, 3.675, 10.906], [5.156, 3.934, 12.66], [2.389, 1.856, 12.67], [8.365, 5.289, 12.669], [4.749, 1.871, 14.586], [7.153, 3.233, 14.588], [0.811, 0.422, 14.592], [3.194, -0.007, 14.626], [3.167, 3.679, 14.677], [2.266, 1.838, 16.633], [8.427, 5.396, 16.631], [5.222, 3.829, 16.646], [0.845, 0.375, 18.671], [4.721, 1.839, 18.657], [3.184, 3.669, 18.754], [3.19, -0.007, 18.692], [7.189, 3.278, 18.658], [2.145, 1.831, 20.721], [8.459, 5.492, 20.732], [5.303, 3.731, 20.714]]}}], "notes_on_the_results": {"notes": ["at electron barriers under 0.29 eV the Fermi level is inside r²SCAN's own conduction band, whose electrons may hold the barrier up", "the search could add or remove atoms at the chemical potentials given, as if from a reservoir, and the interface energy includes what that gained; had the two crystals been their only source, with pure elements left over, the same cells would give 1.09 J/m², or less if those elements reacted in turn", "the bulk lattices, and any relaxation that isn't's, with its printed forces, are from older builds, which hold a lanthanide's 4f shell in the core by other PAW files: pslibrary's, with an added f projector"]}, "run_times": ["structure search with the learned potential PET-MAD (93 atoms): 485 s on 16 vCPUs (AMD EPYC).", "r²SCAN relaxation in our DFT code (93 atoms): 231 s on 16 vCPUs (AMD EPYC).", "r²SCAN single point of a contact's cell in our DFT code (93 atoms): 90 s on 16 vCPUs (Intel Xeon).", "r²SCAN single point of the bulk semiconductor in our DFT code (4 atoms): 3 s on 16 vCPUs (AMD EPYC).", "r²SCAN single points of the bulk references in our DFT code, 3 runs (2 to 8 atoms): 4 to 14 s each on 8 vCPUs (AMD EPYC, Intel Xeon).", "r²SCAN single points of the bulk references in our DFT code, 3 runs (2 to 4 atoms): 4 to 7 s each on 16 vCPUs (AMD EPYC)."]}